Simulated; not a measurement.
{"formula": "Y4RuZn3", "space_group": "P4/mmm", "property": "optical response and colour of a metal", "method": {"name": "r²SCAN", "program": "dft", "known_error": "In our tests on 21 metals, its reflectance near 633 nm missed the measured one by 4 percentage points in the median, but by 19 to 28 in copper, TiN and AuAl₂, and in an earlier test by 38 in VN."}, "notes": ["The spectrum is that of independent particles, without local fields or spin–orbit coupling. The free electrons' damping isn't calculated, but taken as 0.1 eV. The transitions between bands are smeared by 0.1 eV, and their lifetimes, which would smooth peaks and dips, are left out.", "A reflectance is a flat surface's at normal incidence, and the colour is that of its mirror reflection in daylight. They and ε are means over polarisations. The film is free-standing and has that mean ε, and the sunlight is AM1.5G. The sphere is far smaller than the wavelength, and a value for a range is a mean over photon energy. The dip is the lowest clear local minimum from 390 to 750 nm, and its place is only rough.", "The lowest plasmon is taken as the first energy at which ε₁ rises through zero with an ε₂ under 2, or under 5 if that zero is sharp. The strongest peak of energy loss can lie far higher. Over 8 eV ε₁ often grazes zero, so the plasmon can be many eV wide, and another zero could have counted. Its energy hasn't been tested against measurement."], "structure": {"cell": {"a": 3.511, "c": 14.205}, "sites": [["Y", "2g", 0, 0, 0.1142], ["Y", "2g", 0, 0, 0.3722], ["Ru", "1c", 0.5, 0.5, 0], ["Zn", "1d", 0.5, 0.5, 0.5], ["Zn", "2h", 0.5, 0.5, 0.2465]], "relaxed_in": "r²SCAN", "starting_structure": "a calculated one from the Alexandria database"}, "values": {"unscreened_plasma_energy_of_free_electrons_eV": 4.03, "least_unscreened_plasma_energy_over_polarisations_eV": 3.6, "polarisation_of_plasmon_and_onset": "across c", "lowest_plasmon_eV": 12.78, "interband_onset_eV": null, "reflectance_percent": {"450 nm": 44, "550 nm": 48, "633 nm": 51, "650 nm": 52}, "permittivity_at_633_nm": {"ε1": -0.27, "ε2": 17}, "dip_in_reflectance": {"wavelength_nm": 460, "reflectance_percent": 44}, "interband_ε2": {"0.5 eV": 36, "0.75 eV": 21, "1 eV": 23, "1.25 eV": 14, "1.5 eV": 17, "2 eV": 16, "3 eV": 13, "5 eV": 7.7}, "plasmonic_quality_−ε1/ε2_at_633_nm": 0.02, "colour_CIELAB": {"L*": 75, "a*": 0, "b*": 4, "C*": 4}, "sunlight_absorbed_by_an_opaque_piece_percent": 46, "daylight_through_a_10_nm_film_percent": 30, "width_of_hyperbolic_range_eV": 0.0, "absorption_of_a_small_sphere_in_water_um2_per_um3": {"400 to 700 nm": 17, "700 to 1350 nm": 7.3}, "mean_interband_ε2_from_800_to_2500_nm": 20}, "ground_state": {"method": "r²SCAN", "program": "dft", "energy_above_hull_meV_per_atom": 11, "magnetic_order": "none"}, "notes_on_the_results": {"notes": ["The free electrons' plasma energy is 4.03 eV (4.2 across c and 3.6 along c). The plasmon is given for light polarised across c, where the crystal conducts best. That polarisation's ε₁ first rises through zero at 1.34 eV, but with an ε₂ of 16 that is too damped to count as a plasmon. The lowest zero that is sharp, or has little loss, is the plasmon at 12.78 eV.", "Up to 8 eV, the mean ε₂ of the transitions between bands has a local peak of 20 at 1.7 eV. For light polarised across c, the ε₂ of the transitions between bands is already over 1 at 0.3 eV, the lowest energy that is looked at, so no onset is given. A clear window, in which it stays under 1 just above the plasmon, is looked for only where the plasmon lies under 5 eV.", "The absorption of a small sphere of it in water has no strong, clear peak between 0.5 and 5 eV, but rises to 71 μm² per μm³ by 5 eV. The sphere's plasmon needs ε₁ near −3.5 and a small ε₂.", "From 2.17 eV to 2.65 eV, ε₁ is negative for one polarisation and positive for another, and that is the widest of several such stretches. But to count as hyperbolic it has to be larger in size than ε₂ in both, and no such range is 0.05 eV wide. Within that stretch it comes nearest at 2.56 eV, where ε is 0.87 + 13i across c and −0.87 + 12i along c."]}, "run_times": {"this_property": ["r²SCAN single point with independent-particle optics (8 atoms, 324 k-points, 162-point k-mesh for the optics, 125 bands, k·p interpolation between the k-points): 2.9 min on 4 vCPUs (Intel Xeon)."]}}